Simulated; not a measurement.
{"formula": "CaBr2", "space_group": "Pnnm", "property": "relaxed structure and ground state", "method": {"name": "r²SCAN-L", "program": "VASP 6.6.1", "in_general": "The crystal is relaxed with density functional theory in VASP, a plane-wave PAW code, using r²SCAN-L, a meta-GGA functional that takes the density's Laplacian in place of the orbitals' kinetic energy, with spin. DFT starts from a learned potential's guess (PET-MAD or PET-OMat) where that lies near the starting structure, and from the starting structure too where the guess goes far. A few collinear magnetic orders are tried wherever a moment survives, and the relaxation keeps the starting symmetry unless such an order lowers it. All this is at 0 K, for perfectly ordered crystals, without zero-point energy, spin–orbit coupling, a Hubbard U or long-range dispersion forces. VASP gives the energies, forces and stresses, and our own optimiser moves the atoms and the cell, with the stress corrected for the finite cutoff. With moments it converges badly in VASP at these settings. In our tests on 16 small magnets a tenth of its runs failed, and only four crystals had a result after four or more hours on 16 CPUs. Four elements that it doesn't take here converged in it to energies that seem too low by over 0.1 eV per atom, and a compound could do the same.", "caveats": ["In our tests this functional took one or more elements, which it isn't run on, to energies that seem too low by over 0.1 eV per atom. A compound could do the same."]}, "structure": {"cell": {"a": 6.542, "b": 6.914, "c": 4.311}, "sites": [["Ca", "2a", 0, 0, 0], ["Br", "4g", 0.2621, 0.3387, 0]], "relaxed_in": "r²SCAN-L", "starting_structure": "a measured one from the Crystallography Open Database", "before_relaxation": {"space_group": "Pnnm", "cell": {"a": 6.584, "b": 6.871, "c": 4.342}, "sites": [["Ca", "2a", 0, 0, 0], ["Br", "4g", 0.275, 0.325, 0]]}}, "values": {"volume_Å3_per_atom": 32.5, "density_g_per_cm3": 3.4, "formation_energy_eV_per_atom": -2.212, "band_gap_eV": 4.91, "least_direct_gap_eV": 4.91, "magnetic_order": "none"}, "measured": ["Measured at an unlisted temperature: a = 6.584 Å, b = 6.871 Å and c = 4.342 Å (Brackett et al., Journal of Inorganic and Nuclear Chemistry 25, 1295, 1963; COD 4031227). The relaxed volume is 0.7% smaller. In the measured cell, the relaxed fractional coordinates put every atom within 0.13 Å of its measured place."], "notes_on_the_results": {"notes": ["Relaxed CaBr₂: space group Pnnm, 6 atoms in the primitive cell, 32.50 Å³ per atom, 3.40 g/cm³", "Neighbours: Ca has 6 Br (4 at 2.88 and 2 at 2.90 Å) [CaBr₆ octahedron, angles 83 to 97°]. Br has 3 Ca (2 at 2.88 and 1 at 2.90 Å).", "Formation energy: −2.212 eV per atom, from fcc Ca (space group Fm-3m) and solid Br₂ (space group Cmce).", "Magnetism: no moments survive from a start with parallel spins.", "Band gap (r²SCAN-L): 4.91 eV, direct, at Γ."]}, "run_times": {"this_calculation": ["VASP, r²SCAN-L single point, 2 runs (6 atoms): 1.8 min (24 k-points, spin-polarised, light settings) and 2.6 min (120 k-points) on 4 vCPUs.", "The learned potential PET-OMat, finite-difference Hessian to precondition DFT's relaxation (6 atoms): 9 s on 4 vCPUs (AMD EPYC).", "VASP, r²SCAN-L relaxation (6 atoms, 24 k-points, 3 steps): 2.1 min on 4 vCPUs (Intel Xeon).", "VASP, r²SCAN-L single point with band energies (6 atoms, 48 k-points, bands at 91 k-points): 3.8 min on 4 vCPUs (AMD EPYC).", "Together these used 42 vCPU-minutes."]}}